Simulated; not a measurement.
{"formula": "Sc3MoO7", "space_group": "C222_1", "property": "magnetic ground state among collinear orders", "method": {"name": "r²SCAN+U (U = 2.7 eV on Mo)", "program": "dft", "known_error": "On oxides and halides with a U in our tests, it told rightly whether a magnet has a net moment or is an antiferromagnet in 158 of 184, missed measured ordered moments by 0.3 μB on average, and gave an order to 10 of 11 that really have none. Its competing phases and elements may have used one too. Put on one zero, their energies agreed within 0.13 meV per atom in nine of ten, but about one magnetic run in fifty ended in another state."}, "notes": ["The moments are spins alone, and a site's is that within a sphere whose radius is about 0.4 of its atom's shortest bond. That holds only a third to three quarters of a 4d or 5d ion's spin.", "The gap in r²SCAN+U may be too narrow, but a U on Mo or W can also open a gap in a crystal that is really a metal.", "A U can give moments to a compound with one d electron that really has none, as it does the metal SrVO₃, and VO₂, whose ions really pair."], "caution": "Some of these results are doubtful; see the notes after them.", "values": {"magnetic_order": "ferromagnetic", "kind_of_order_is_decided_in_this_method": false, "net_moment_μB_per_formula_unit": 1.0, "magnetisation_T": 0.093, "site_moments_μB": {"Mo": 0.51}, "list_of_orders": [{"order": "parallel spins", "energy_meV_per_magnetic_atom": 0}, {"order": "spins opposed in none of the Mo–Mo pairs at 3.51 Å and half at 6.14 Å", "energy_meV_per_magnetic_atom": 0.2}, {"order": "spins opposed in none of the Mo–Mo pairs at 3.51 Å and all at 6.14 Å", "energy_meV_per_magnetic_atom": 0.5}, {"order": "spins opposed in half of the Mo–Mo pairs at 3.51 Å and none at 6.14 Å", "energy_meV_per_magnetic_atom": 2.3}, {"order": "spins opposed in all of the Mo–Mo pairs at 3.51 Å and all at 6.14 Å", "energy_meV_per_magnetic_atom": 5.6}]}, "structure": {"cell": {"a": 7.177, "b": 9.969, "c": 7.013}, "sites": [["Sc", "4a", 0.0437, 0, 0], ["Sc", "8c", 0.2298, 0.2653, 0.7571], ["Mo", "4a", 0.5055, 0, 0], ["O", "4b", 0, 0.1299, 0.25], ["O", "4b", 0, 0.5872, 0.25], ["O", "4b", 0, 0.8596, 0.25], ["O", "8c", 0.188, 0.3685, 0.0436], ["O", "8c", 0.2114, 0.3763, 0.4702]], "relaxed_in": "r²SCAN+U (U = 2.7 eV on Mo)", "starting_structure": "a calculated one from the Alexandria database"}, "ground_state": {"method": "r²SCAN+U", "program": "dft", "energy_above_hull_meV_per_atom": 78}, "notes_on_the_results": {"notes": ["By their coarse meshes of k-points, the list's energies can be several meV off.", "The magnetic order is undecided, since the lowest states are too close to rank with confidence. One of them has opposed spins and no net moment, and the values are for another.", "This is the lowest state found from ten collinear starts. The list's distances and energies, per Mo, are from rougher runs with fewer k-points, on the structure relaxed from parallel spins. With the full k-points, and relaxed only where that promised a gain, the best other state lies 0.2 meV per Mo higher. The gap depends on the order: in r²SCAN+U and on the same k-points, another state, with opposed spins and no net moment, has a gap that is 0.27 eV wider. In the rougher runs, an opposed order at +0.5 meV per Mo has a gap in r²SCAN+U that is 0.33 eV wider than parallel spins'. The list leaves out further states, from +2.4 up.", "The electrons with a U may settle in several states, and this is the lowest that a search found in this cell."]}}